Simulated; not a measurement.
{"formula": "Na3Sc3VO8", "space_group": "R-3m", "property": "refractive index and optical absorption", "method": {"name": "r²SCAN+U by independent particles, moved to HSE06's gap, without excitons, local fields, phonons or spin–orbit coupling", "program": "dft", "known_error": "We have no test on magnets, and in our tests on 54 other crystals with direct gaps over 1.2 eV, it missed the refractive index measured below the gap by 3% on average."}, "notes": ["The onsets share the error of HSE06's gap. In our tests on seven magnetic oxides of Ti or V, HSE06's gap was 0.9 to 2.2 eV wider than the measured one.", "Coordinates of k are in the reciprocal axes of the conventional cell.", "The remaining notes are on the crystal's structure and ground state.", "r²SCAN+U can choose the wrong magnetic order, or give one to a crystal that really has none.", "A U can give moments to a compound with one d electron that really has none, as it does the metal SrVO₃, and VO₂, whose ions really pair."], "caution": "Some of these results are doubtful; see the notes after them.", "values": {"refractive_index_at_long_wavelengths": 1.88, "electronic_permittivity": 3.55, "refractive_index_at_589_nm": 1.93, "refractive_index_at_589_nm_by_polarisation": {"across c": 1.98, "along c": 1.81}, "birefringence_at_long_wavelengths": 0.156, "birefringence_at_589_nm": 0.17, "abbe_number": 28, "onset_of_direct_absorption_at_1_per_μm_eV": 3.08, "onset_above_band_gap_eV": 0.11, "onset_of_direct_absorption_at_10_per_μm_eV": 4.79, "direct_absorption_at_589_nm_per_μm": 0, "efficiency_of_an_ideal_solar_cell_0.5_μm_thick_by_direct_absorption_percent": 1.2}, "structure": {"cell": {"a": 6.205, "c": 16.263}, "sites": [["Na", "9d", 0.5, 0, 0.5], ["Sc", "9e", 0.5, 0, 0], ["V", "3a", 0, 0, 0], ["O", "6c", 0, 0, 0.2657], ["O", "18h", 0.1554, 0.8446, 0.0637]], "relaxed_in": "r²SCAN+U (U = 1 eV on V)", "starting_structure": "a calculated one from the Alexandria database"}, "ground_state": {"method": "r²SCAN+U", "program": "dft", "energy_above_hull_meV_per_atom": 46, "magnetic_order": "ferromagnetic", "kind_of_order_is_decided_in_this_method": false}, "notes_on_the_results": {"notes": ["Every transition is moved up by 1.66 eV, which makes the least direct gap 3.08 eV, as in HSE06. The band gap in HSE06 is 2.97 eV, and without phonons nothing is absorbed between the two.", "The transition across r²SCAN+U's least direct gap, at the zone-boundary point k = (0, 0.5, 1), is forbidden or nearly so: its Kane energy 2|p|²/m is under 0.01 eV. No transition at that point up to 3.0 eV higher has a mean Kane energy of 1 eV.", "Up to 10 eV, the mean ε₂, smoothed by 0.1 eV, has peaks of 1.7 at 5.5 eV, 4.8 at 7.6 eV and 4.5 at 9.4 eV.", "Sunlight (AM1.5G) offers 2.0 mA/cm² above the band gap of 2.97 eV, of which a film 500 nm thick on a mirror, with no reflection at its front, absorbs 0.5 by direct transitions. With only the radiative loss of a perfect absorber with that gap, a film's efficiency would be 1.2%. That is as uncertain as the absorption near the edge.", "The shift exceeds the gap that it corrects, so the strength of the absorption near the edge is uncertain. Where that absorption is strong, the index is uncertain too, even at long wavelengths. In a magnet one shift for all transitions is crude, and those within an ion's own shell, which colour many such crystals, are missing.", "The remaining notes are on the crystal's structure and ground state.", "The magnetic order is undecided, since the lowest states are too close to rank with confidence.", "The gap depends on the order: in r²SCAN+U and on the same k-points, another state, with opposed spins and no net moment, has a gap that is 0.05 eV wider."]}, "run_times": {"this_property": ["HSE06 single point with band energies (15 atoms, 50 k-points, bands at 3 k-points, spin-polarised): 53 s on 16 vCPUs (Intel Xeon).", "r²SCAN+U single point with independent-particle optics (15 atoms, 6×6×6 k-mesh, 123 bands, k·p interpolation between the k-points, spin-polarised): 46 s on 4 vCPUs (AMD EPYC).", "r²SCAN+U single point with independent-particle optics (15 atoms, 6×6×6 k-mesh, 1 k-point for the optics, 40 empty bands, spin-polarised): 66 s on 4 vCPUs (Intel Xeon).", "Together these used 22 vCPU-minutes."]}}